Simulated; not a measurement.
{"formula": "NbPt8Ga2", "space_group": "C2/m", "property": "relaxed structure and formation energy", "method": {"name": "r²SCAN", "program": "our DFT code", "known_error": "On alloys and other crystals with few anions or none in our tests, it missed measured formation enthalpies by 0.05 eV per atom and volumes by 1.5% on average. Its competing phases and elements may have used any of our builds. Put on one zero, their energies agreed within 0.13 meV per atom in nine of ten, but about one magnetic run in fifty ended in another state."}, "notes": ["A learned potential took the relaxation's first steps, and DFT finished it. No distortion of lower symmetry was looked for, except any that an order of spins or orbitals brings, so the crystal may be unstable against one.", "The values with spin–orbit coupling rest on a further run, with no atom moved. All the others leave it out. In our tests on six compounds, our DFT code and VASP differed by 0.01 eV per atom on average in the coupling's effect on the formation energy.", "The hull is built from a list of measured and predicted phases of these elements, in the same method. Most of those were relaxed by a learned potential and then loosely by DFT, which in a few left the potential's cell as it was.", "In our tests the cohesive energies of 22 transition metals missed by 0.4 eV per atom on average, and a compound carries its elements' errors in proportion.", "The states at the Fermi level are averaged over about 0.1 eV.", "A label such as Pt1 counts that element's sites, in the structure's order.", "The formation energy is relative to bcc Nb, fcc Pt and α-Ga.", "Our list of phases has no other structure of this formula, so none was compared."], "values": {"formation_energy_eV_per_atom": -0.532, "energy_above_hull_meV_per_atom": 69, "cohesive_energy_eV_per_atom": 5.76, "band_gap_eV": 0.0, "states_at_fermi_level_per_eV_per_atom": 0.71, "unenhanced_sommerfeld_coefficient_mJ_per_K2_per_mol_of_atoms": 1.67, "density_g_per_cm3": 17.66, "volume_Å3_per_atom": 15.33, "magnetic_order": "none", "formation_energy_with_spin_orbit_eV_per_atom": -0.503, "band_gap_with_spin_orbit_eV": 0.0, "states_at_fermi_level_with_spin_orbit_per_eV_per_atom": 0.7, "dimensions_of_bonding": 3, "is_polar": false, "nearest_neighbours_Å": {"Pt–Ga": 2.54, "Nb–Pt": 2.71}, "neighbours": {"Nb": "12 Pt at 2.71 to 2.84 Å [cuboctahedron]", "Pt1": "3 Ga (2 at 2.54 and 1 at 2.86 Å), 1 Nb at 2.77 Å and 8 Pt at 2.77 to 3.28 Å", "Pt2": "3 Ga (1 at 2.54 and 2 at 2.84 Å), 1 Nb at 2.71 Å and 8 Pt at 2.75 to 2.90 Å [cuboctahedron]", "Pt3": "3 Ga (1 at 2.70 and 2 at 2.76 Å), 7 Pt at 2.77 to 2.90 Å and 2 Nb at 2.82 Å [cuboctahedron]", "Pt4": "1 Ga at 2.65 Å, 9 Pt at 2.72 to 3.02 Å and 2 Nb at 2.84 Å [cuboctahedron]", "Ga": "10 Pt at 2.54 to 2.86 Å"}, "shortest_distances_of_other_pairs_Å": {"Ga–Ga": 3.23, "Nb–Ga": 3.86}, "lowest_mixture_of_other_formulas": [{"formula": "NbPt9Ga2", "space_group": "P4/mmm", "share_of_atoms": 0.545, "formation_energy_eV_per_atom": -0.573, "structure_is_from": "Alexandria"}, {"formula": "Pt2Ga", "space_group": "Pnma", "share_of_atoms": 0.273, "formation_energy_eV_per_atom": -0.576, "structure_is_by_analogy": true}, {"formula": "NbPt3", "space_group": "Pmmn", "share_of_atoms": 0.182, "formation_energy_eV_per_atom": -0.724, "structure_is_from": "the Materials Project"}], "energy_above_that_mixture_meV_per_atom": 69}, "structure": {"cell": {"a": 14.106, "b": 4.017, "c": 6.379, "beta": 111.11}, "sites": [["Nb", "2a", 0, 0, 0], ["Pt", "4i", 0.1081, 0, 0.458], ["Pt", "4i", 0.1788, 0, 0.9321], ["Pt", "4i", 0.3552, 0, 0.8013], ["Pt", "4i", 0.4601, 0, 0.2718], ["Ga", "4i", 0.2874, 0, 0.347]], "relaxed_in": "r²SCAN", "before_relaxation": {"source": "a calculated one from the Alexandria database", "space_group": "C2/m", "cell": {"a": 14.225, "b": 4.041, "c": 6.41, "beta": 110.27}, "sites": [["Nb", "2a", 0, 0, 0], ["Pt", "4i", 0.1065, 0, 0.4581], ["Pt", "4i", 0.1796, 0, 0.9317], ["Pt", "4i", 0.3572, 0, 0.805], ["Pt", "4i", 0.4591, 0, 0.2727], ["Ga", "4i", 0.2854, 0, 0.3491]]}}, "notes_on_the_results": {"notes": ["No lower state came from starting with parallel or opposed spins."]}, "run_times": {"relaxation_and_ground_state": ["The learned potential PET-MAD, first guess at the structure, which DFT may not use (11 atoms): 10 s on 4 vCPUs (AMD EPYC).", "Our DFT code, r²SCAN single point, 2 runs (11 atoms): 15 s (200 k-points, light settings) and 18 s (60 k-points, spin-polarised) on 4 vCPUs.", "Our DFT code, r²SCAN single point, 13 runs (11 atoms): from 7 s to 14 s (both of those: 200 k-points, spin-polarised, light settings) on 16 vCPUs, summing to 2.2 min.", "Our DFT code, r²SCAN relaxation (11 atoms, 240 k-points, 8 steps): 20 s on 16 vCPUs (AMD EPYC).", "Our DFT code, r²SCAN single point with band energies (11 atoms, 288 k-points, bands at 348 k-points): 17 s on 16 vCPUs (AMD EPYC).", "Our DFT code, r²SCAN single point with density of states (11 atoms, 135 k-points, 1,080-point k-mesh for the density of states): 9 s on 16 vCPUs (AMD EPYC).", "Our DFT code, r²SCAN+SOC single point with density of states (11 atoms, 135 k-points, 1,080-point k-mesh for the density of states): 54 s on 16 vCPUs (Intel Xeon).", "Together these used 65 vCPU-minutes."]}}